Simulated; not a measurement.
{"formula": "YBi2O4I", "space_group": "P4/mmm", "property": "elastic stiffness", "method": {"name": "r²SCAN, from the stresses under strains of about 1% with the atoms relaxed, at 0 K", "program": "dft", "known_error": "In our tests of r²SCAN on semiconductors and insulators without moments, the bulk modulus was typically 6% from the measured one (167 crystals), and the shear modulus 4%, mostly too high (57)."}, "notes": ["The constants are the independent ones, in Voigt's notation, with x along a and y in the plane of a and b.", "The first three moduli are a polycrystal's, as Hill's means of Reuss's and Voigt's bounds, and they give the sound speeds and the Debye temperature. The hydrostatic bulk modulus is a single crystal's, in the limit of zero pressure. The minimum conductivity is Cahill's estimate of what vibrations alone would carry in the same solid fully disordered, at high temperature, and isn't the crystal's.", "An elastically stable crystal can still have unstable vibrations.", "The values leave out spin–orbit coupling.", "The remaining notes are on the crystal's structure and ground state.", "The gap in r²SCAN is typically 20 to 30% too narrow, by our tests.", "With spin–orbit coupling a gap in r²SCAN is usually too narrow, so it needn't be nearer the real one than the gap without."], "values": {"bulk_modulus_GPa": 72.8, "shear_modulus_GPa": 41.5, "young_modulus_GPa": 105, "poisson_ratio": 0.26, "elastically_stable": true, "elastic_constants_GPa": {"C11": 167, "C12": 82.7, "C13": 33.2, "C33": 84.4, "C44": 27.7, "C66": 82.0}, "density_g_per_cm3": 7.83, "hydrostatic_bulk_modulus_GPa": 66.1, "bulk_modulus_bounds_GPa": [66.1, 79.6], "shear_modulus_bounds_GPa": [37.5, 45.4], "universal_anisotropy_index": 1.3, "bulk_over_shear_modulus": 1.76, "young_moduli_along_x_y_z_GPa": [122, 122, 75.6], "linear_compressibilities_along_x_y_z_per_TPa": [2.71, 2.71, 9.71], "longitudinal_sound_speed_km_per_s": 4.05, "transverse_sound_speed_km_per_s": 2.3, "mean_sound_speed_km_per_s": 2.56, "debye_temperature_K": 288, "minimum_lattice_thermal_conductivity_W_per_m_K": 0.69}, "structure": {"cell": {"a": 3.91, "c": 9.681}, "sites": [["Y", "1a", 0, 0, 0], ["Bi", "2h", 0.5, 0.5, 0.2545], ["O", "4i", 0, 0.5, 0.1418], ["I", "1b", 0, 0, 0.5]], "relaxed_in": "r²SCAN", "starting_structure": "a measured one from the Crystallography Open Database"}, "ground_state": {"method": "r²SCAN", "program": "dft", "energy_above_hull_meV_per_atom": 0, "magnetic_order": "none"}, "run_times": {"this_property": ["r²SCAN relaxation in a fixed cell for the elastic constants, 2 runs (8 atoms, 128 k-points, 5 steps): 9 to 10 s each on 16 vCPUs (AMD EPYC).", "r²SCAN relaxation in a fixed cell for the elastic constants, 3 runs (8 atoms, 128 k-points): from 7 s (1 step) to 20 s (4 steps) on 4 vCPUs (AMD EPYC), summing to 42 s.", "Together these used 7.9 vCPU-minutes."]}}